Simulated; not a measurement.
{"title": "Infrared bands before and after a step. Inhibitor's displacement, on α-cristobalite SiO₂(101) with 4.9 single silanols per nm²: first SiMe₃(NMe₂) binds at O–H and loses NMe₂ as HNMe₂; and in this step InMe₃ displaces the grafted silyl group, which leaves with Me", "sort": "inhibitor's displacement", "process": "Steps of this sort occur in area-selective deposition. These molecules and this surface are one of many combinations that were calculated for comparison, and need not be a working process.", "equation": "O–SiMe₃* + InMe₃ → O–InMe₂* + SiMe₄", "notation": "A star marks what is bound to the surface. The atoms before a grafted atom count the surface's hydrogens that its ligands have taken, and it may be bonded to more. Me is methyl and NMe₂ is dimethylamido.", "surface": "α-cristobalite SiO₂(101) with 4.9 single silanols per nm², carrying the product of O–H* + SiMe₃(NMe₂) → O–SiMe₃* + HNMe₂. Its Si atom is bonded to one O of the face's own", "molecules": ["SiMe₃(NMe₂), (dimethylamino)trimethylsilane (DMATMS)", "InMe₃, trimethylindium (TMIn)"], "series": [{"series": "on α-cristobalite SiO₂(101) with 4.9 single silanols per nm²: first SiMe₃(NMe₂) binds at O–H and loses NMe₂ as HNMe₂; and in this step MMe₃ displaces the grafted silyl group, which leaves with Me", "what_changes": "the central atom M", "here": "In"}], "method": {"structures": "The slab was cut from the bulk crystal, with two sheets of tetrahedra. Its lowest layers are held at the bulk's places, and their cut bonds are capped with H. Its top was annealed with the learned potential PET-MAD-S 1.6, and r²SCAN+rVV10 then chose among several forms. The cell has r²SCAN+rVV10's own lattice constants. A learned potential (or in a few steps a rule) proposed the step's product, and r²SCAN+rVV10 in our DFT code relaxed it and the surface before the step. Lower forms may exist. The periodic cell is 12.86 by 12.86 Å at 99°, with about 10 Å of vacuum along z. For this record each method relaxed all but the 40 held atoms again, in that same cell, by our quasi-Newton optimiser on VASP's forces, to 0.015 eV/Å unless a doubt says otherwise.", "dft": "Plane-wave PAW DFT in VASP 6.6.1, with a cutoff of 520 eV, the Γ point alone, Gaussian smearing of 0.01 eV, a dipole correction, and no spin unless a note says so. A value is r²SCAN+rVV10's unless it names another method.", "vibrations": "Each method's force constants are from central differences of its forces, at ±0.03 Å, or ±0.015 Å for an H on C, N, O, F or another H. Only the atoms whose positions are listed move: the added and the reacting groups, some other groups whose bond to H the step stretches, shortens or turns, and some of the atoms that hold them. The others are held in place, and atoms that a translation of the slab relates share their constants.", "bands": "A band gathers nearby modes with one assignment, and gives their summed intensity and their mean wavenumber, weighted by the intensities of r²SCAN+rVV10's modes. Another method's modes, and those with every moving H replaced by D, are matched by overlap, and left out where that is poor. Modes under 300 cm⁻¹ aren't given, nor the slab's own, nor most that are dark because like groups move out of phase. A band's coupling is the kinetic energy that the held neighbours would have as free masses, as a share of its own. It's stated from 4%, where the band is less sure, and the band is left out from 8%, or from 30% for a ligand's own motion. Some that are given still lie among the slab's own phonons, and would mix with them.", "assignments": "Our code makes the assignments, by each bond's share of the potential energy and the bends' kinetic energies. Shares are rough for bends, and for bonds in a ring or a bridge, so a name with a share under half is unsure too. “On” lists a group's bonded neighbours, and a dash says nothing of a bond's order. Symmetric and antisymmetric compare a bridge's bonds to like atoms, and otherwise the like bonds of the atom that is named first. A skeletal bend changes the directions of the named atom's bonds to heavy atoms. Its share is scaled down above 1100 cm⁻¹, where such motion is mostly recoil. A group is called hydrogen-bonded if its H points towards a C, N, O or F within 2.2 Å, and weakly so within 2.6 Å. Those limits are 2.3 and 2.9 Å for a heavier chalcogen or halogen, and 1.8 and 2.05 Å for a hydride. A force constant is the Cartesian one between the bond's two atoms, along the bond, and not a valence one.", "intensities": "An intensity is the usual double-harmonic one, per mole of cells, for only the named directions of the field. The normal one is from the slope of the whole cell's dipole, so it includes the slab's screening, and is that for a field in the vacuum. That slope is found from the forces in fields of ±0.1 V/Å in PBEsol, and otherwise from the displacements. The in-plane one sums both directions, from PBEsol's Born charges by perturbation theory, with no dipole correction. These are rough on so few k-points, and what their sum misses zero by is taken off the slab's own heavy atoms. ", "anharmonicity": "“With anharmonicity” is an estimate for stretches of H, which takes each bond as a Morse oscillator whose exponent is from DFT's forces at ±0.06 Å, with one exponent for all of a carbon's H. It's rough for hydrogen-bonded groups."}, "known_errors": ["Against 27 measured bands of groups on oxides and nitrides, mostly as powders or films, r²SCAN+rVV10's wavenumbers (with anharmonicity for stretches of H, and otherwise harmonic) are a median 1.5% off, or 27 cm⁻¹, with 11 too high. 25 are within 6%, and the worst is 9% off. Of 24 differences of 20 cm⁻¹ or more between like bands, 19 have the right sign, and their median error is 60%. 2 more measured bands couldn't be matched with a calculated one. 1 hadn't finished, and couldn't turn the verdict. That missed our marks, which were a median of 2.5%, nine in ten within 6%, four signs in five, and differences to 50%.", "Intensities weren't checked on surfaces. In 21 measured bands of 8 small gases, r²SCAN+rVV10's are a median 18% off, and lie between 0.7 and 1.6 times the measured ones, which are themselves unsure by 10 to 20%.", "On 10 structures, letting one more shell of atoms move moved the bands above 1200 cm⁻¹ by a median of under 0.1% (at most 0.9%), and moved or split the lower ones by a median 0.7% (at most 7.4%). The former's intensities of over 10 km/mol changed by a median of under 1% (at most 87%).", "On 10 structures, a cutoff of 800 eV with finer grids (or on a metal a finer k-mesh and semicore shells) moved the bands above 1200 cm⁻¹ by a median 0.4% (at most 0.9%), and moved or split the lower ones by a median 0.2% (at most 2.1%). The former's intensities of over 10 km/mol changed by a median 3% (at most 25%).", "Wavenumbers are unscaled, and are for this one structure at rest, with its periodic images moving in phase. Overtones, Fermi resonances, line widths, temperature, other conformers and sites, and coupling to groups that are held are all left out."], "before_the_step": {"moving_atoms": "Si₄C₃H₁₁O₃", "modes_given": "33 of 63", "bands": [{"assignment": "O–H stretch of OH on Si", "at": "O105", "modes": 1, "harmonic_per_cm": {"r²SCAN+rVV10": 3783, "rev-vdW-DF2": 3653, "PBEsol": 3651}, "with_anharmonicity_per_cm": 3594, "harmonic_with_D_per_cm": 2755, "bond_Å": {"r²SCAN+rVV10": 0.963, "rev-vdW-DF2": 0.974, "PBEsol": 0.975}, "force_constant_eV_per_Å2": 48.9}, {"assignment": "O–H stretch of weakly hydrogen-bonded OH on Si", "at": "O104", "modes": 1, "harmonic_per_cm": {"r²SCAN+rVV10": 3760, "rev-vdW-DF2": 3618, "PBEsol": 3601}, "with_anharmonicity_per_cm": 3565, "harmonic_with_D_per_cm": 2739, "normal_intensity_km_per_mol": {"r²SCAN+rVV10": 1.7, "rev-vdW-DF2": 1.2, "PBEsol": 0.6}, "bond_Å": {"r²SCAN+rVV10": 0.964, "rev-vdW-DF2": 0.976, "PBEsol": 0.978}, "force_constant_eV_per_Å2": 48.9, "hydrogen_bond": "2.42 Å from H to O"}, {"assignment": "antisymmetric C–H stretch of CH₃ on Si", "at": "C113 C117 C121", "modes": 6, "harmonic_per_cm": {"r²SCAN+rVV10": 3094, "rev-vdW-DF2": 3010, "PBEsol": 3036}, "range_per_cm": [3089, 3098], "by_field_per_cm": {"normal": 3097, "in_plane": 3091}, "with_anharmonicity_per_cm": 2968, "harmonic_with_D_per_cm": 2288, "normal_intensity_km_per_mol": {"r²SCAN+rVV10": 16, "rev-vdW-DF2": 14, "PBEsol": 7.7}, "in_plane_intensity_km_per_mol": {"PBEsol": 15}, "bond_Å": {"r²SCAN+rVV10": 1.095, "rev-vdW-DF2": 1.103, "PBEsol": 1.104}, "force_constant_eV_per_Å2": 30.0}, {"assignment": "symmetric C–H stretch of CH₃ on Si", "at": "C113 C117 C121", "modes": 3, "harmonic_per_cm": {"r²SCAN+rVV10": 3008, "rev-vdW-DF2": 2931, "PBEsol": 2945}, "with_anharmonicity_per_cm": 2882, "harmonic_with_D_per_cm": 2162, "normal_intensity_km_per_mol": {"r²SCAN+rVV10": 2.2, "rev-vdW-DF2": 2.5, "PBEsol": 1.6}, "in_plane_intensity_km_per_mol": {"PBEsol": 6.9}, "bond_Å": {"r²SCAN+rVV10": 1.095, "rev-vdW-DF2": 1.103, "PBEsol": 1.104}, "force_constant_eV_per_Å2": 30.0}, {"assignment": "antisymmetric deformation of CH₃ on Si", "at": "C113 C117 C121", "modes": 6, "harmonic_per_cm": {"r²SCAN+rVV10": 1455, "rev-vdW-DF2": 1414, "PBEsol": 1388}, "range_per_cm": [1434, 1465], "by_field_per_cm": {"normal": 1460, "in_plane": 1449}, "harmonic_with_D_per_cm": 1049, "normal_intensity_km_per_mol": {"r²SCAN+rVV10": 9.0, "rev-vdW-DF2": 8.7, "PBEsol": 11}, "in_plane_intensity_km_per_mol": {"PBEsol": 6.4}}, {"assignment": "umbrella of CH₃ on Si", "at": "C113 C117 C121", "modes": 3, "harmonic_per_cm": {"r²SCAN+rVV10": 1272, "rev-vdW-DF2": 1243, "PBEsol": 1216}, "range_per_cm": [1268, 1279], "harmonic_with_D_per_cm": 1013, "in_plane_intensity_km_per_mol": {"PBEsol": 99}}, {"assignment": "antisymmetric Si–O stretch of O on two Si", "at": "O98", "modes": 1, "harmonic_per_cm": {"r²SCAN+rVV10": 1085, "rev-vdW-DF2": 1042, "PBEsol": 1055}, "harmonic_with_D_per_cm": 1085, "bond_Å": {"r²SCAN+rVV10": 1.626, "rev-vdW-DF2": 1.64, "PBEsol": 1.637}, "force_constant_eV_per_Å2": 25.6}, {"assignment": "Si–O stretch of OH on Si", "at": "O104 O105", "share_percent": 58, "mixed_with": "motion of the slab's own bonds (22%); bend of OH on Si (19%)", "modes": 2, "harmonic_per_cm": {"r²SCAN+rVV10": 971, "rev-vdW-DF2": 948, "PBEsol": 954}, "range_per_cm": [952, 979], "harmonic_with_D_per_cm": 939, "bond_Å": {"r²SCAN+rVV10": 1.624, "rev-vdW-DF2": 1.638, "PBEsol": 1.634}, "force_constant_eV_per_Å2": 27.3}, {"assignment": "bend of OH on Si", "at": "O104 O105", "share_percent": 43, "mixed_with": "Si–O stretch of OH on Si (32%)", "modes": 2, "harmonic_per_cm": {"r²SCAN+rVV10": 900, "rev-vdW-DF2": 879, "PBEsol": 885}, "range_per_cm": [889, 902], "by_field_per_cm": {"normal": 902, "in_plane": 897}}, {"assignment": "rock of CH₃ on Si", "at": "C113 C117 C121", "share_percent": 69, "modes": 3, "harmonic_per_cm": {"r²SCAN+rVV10": 857, "rev-vdW-DF2": 839, "PBEsol": 831}, "range_per_cm": [852, 876], "by_field_per_cm": {"normal": 875, "in_plane": 855}, "harmonic_with_D_per_cm": 751}, {"assignment": "rock of CH₃ on Si", "at": "C113 C117 C121", "share_percent": 58, "mixed_with": "antisymmetric Si–C stretch of CH₃ on Si (27%)", "modes": 2, "harmonic_per_cm": {"r²SCAN+rVV10": 763, "rev-vdW-DF2": 748, "PBEsol": 740}, "range_per_cm": [758, 767], "harmonic_with_D_per_cm": 621, "normal_intensity_km_per_mol": {"r²SCAN+rVV10": 0.0, "rev-vdW-DF2": 0.2, "PBEsol": 0.0}}, {"assignment": "antisymmetric Si–C stretch of CH₃ on Si", "at": "C113", "share_percent": 43, "mixed_with": "rock of CH₃ on Si (41%)", "coupling_percent": 6, "modes": 1, "harmonic_per_cm": {"r²SCAN+rVV10": 694, "rev-vdW-DF2": 678, "PBEsol": 670}, "harmonic_with_D_per_cm": 558, "normal_intensity_km_per_mol": {"r²SCAN+rVV10": 0.1, "rev-vdW-DF2": 0.1, "PBEsol": 0.3}, "bond_Å": {"r²SCAN+rVV10": 1.86, "rev-vdW-DF2": 1.871, "PBEsol": 1.865}, "force_constant_eV_per_Å2": 15.3}, {"assignment": "rock of CH₃ on Si", "at": "C113 C117 C121", "coupling_percent": 5, "modes": 1, "harmonic_per_cm": {"r²SCAN+rVV10": 665, "rev-vdW-DF2": 659, "PBEsol": 640}, "harmonic_with_D_per_cm": 501, "normal_intensity_km_per_mol": {"r²SCAN+rVV10": 0.1, "rev-vdW-DF2": 0.0, "PBEsol": 0.2}}, {"assignment": "symmetric Si–C stretch of CH₃ on Si", "at": "C113 C117 C121", "share_percent": 72, "mixed_with": "symmetric Si–O stretch of O on two Si (16%)", "coupling_percent": 10, "modes": 1, "harmonic_per_cm": {"r²SCAN+rVV10": 600, "rev-vdW-DF2": 579, "PBEsol": 586}, "harmonic_with_D_per_cm": 545, "bond_Å": {"r²SCAN+rVV10": 1.86, "rev-vdW-DF2": 1.871, "PBEsol": 1.864}, "force_constant_eV_per_Å2": 15.3}], "strongest_left_out_for_their_coupling": ["torsion of OH on Si", "Si–C stretch of CH₃ on Si", "skeletal bend at Si on three C and O"], "positions_Å": "Si74 1.16 10.62 11.11; Si81 5.05 12.25 11.53; Si82 1.31 15.45 11.51; O98 1.26 11.29 12.57; O104 4.90 11.53 12.97; O105 0.97 14.76 12.94; H108 4.86 10.57 12.97; H109 1.53 14.02 13.22; Si112 1.07 10.85 14.17; C113 1.94 12.16 15.15; H114 2.95 12.33 14.76; H115 1.40 13.11 15.16; H116 2.05 11.86 16.20; C117 -0.76 10.81 14.53; H118 -0.95 10.60 15.59; H119 -1.26 10.04 13.94; H120 -1.23 11.77 14.29; C121 1.83 9.18 14.43; H122 1.31 8.40 13.87; H123 1.79 8.90 15.49; H124 2.88 9.15 14.13"}, "after_the_step": {"moving_atoms": "InSi₃C₂H₈O₃", "modes_given": "23 of 51", "bands": [{"assignment": "O–H stretch of weakly hydrogen-bonded OH on In and Si", "at": "O104", "modes": 1, "harmonic_per_cm": {"r²SCAN+rVV10": 3606, "rev-vdW-DF2": 3440, "PBEsol": 3384}, "with_anharmonicity_per_cm": 3399, "harmonic_with_D_per_cm": 2626, "normal_intensity_km_per_mol": {"r²SCAN+rVV10": 0.4, "rev-vdW-DF2": 1.0, "PBEsol": 1.9}, "bond_Å": {"r²SCAN+rVV10": 0.973, "rev-vdW-DF2": 0.986, "PBEsol": 0.991}, "force_constant_eV_per_Å2": 44.9, "hydrogen_bond": "2.22 Å from H to O"}, {"assignment": "O–H stretch of hydrogen-bonded OH on Si", "at": "O105", "modes": 1, "harmonic_per_cm": {"r²SCAN+rVV10": 3484, "rev-vdW-DF2": 3274, "PBEsol": 3141}, "with_anharmonicity_per_cm": 3252, "harmonic_with_D_per_cm": 2541, "bond_Å": {"r²SCAN+rVV10": 0.979, "rev-vdW-DF2": 0.994, "PBEsol": 1.003}, "force_constant_eV_per_Å2": 42.5, "hydrogen_bond": "2.02 Å from H to O"}, {"assignment": "antisymmetric C–H stretch of CH₃ on In", "at": "C130 C134", "modes": 4, "harmonic_per_cm": {"r²SCAN+rVV10": 3130, "rev-vdW-DF2": 3053, "PBEsol": 3069}, "range_per_cm": [3127, 3138], "with_anharmonicity_per_cm": 3002, "harmonic_with_D_per_cm": 2317, "normal_intensity_km_per_mol": {"r²SCAN+rVV10": 13, "rev-vdW-DF2": 9.5, "PBEsol": 4.4}, "in_plane_intensity_km_per_mol": {"PBEsol": 4.7}, "bond_Å": {"r²SCAN+rVV10": 1.091, "rev-vdW-DF2": 1.099, "PBEsol": 1.101}, "force_constant_eV_per_Å2": 31.0}, {"assignment": "symmetric C–H stretch of CH₃ on In", "at": "C130 C134", "modes": 2, "harmonic_per_cm": {"r²SCAN+rVV10": 3031, "rev-vdW-DF2": 2959, "PBEsol": 2967}, "with_anharmonicity_per_cm": 2903, "harmonic_with_D_per_cm": 2171, "normal_intensity_km_per_mol": {"r²SCAN+rVV10": 3.7, "rev-vdW-DF2": 3.2, "PBEsol": 6.7}, "in_plane_intensity_km_per_mol": {"PBEsol": 8.9}, "bond_Å": {"r²SCAN+rVV10": 1.091, "rev-vdW-DF2": 1.099, "PBEsol": 1.101}, "force_constant_eV_per_Å2": 30.9}, {"assignment": "antisymmetric deformation of CH₃ on In", "at": "C130 C134", "modes": 4, "harmonic_per_cm": {"r²SCAN+rVV10": 1446, "rev-vdW-DF2": 1404, "PBEsol": 1384}, "range_per_cm": [1440, 1452], "harmonic_with_D_per_cm": 1047, "normal_intensity_km_per_mol": {"r²SCAN+rVV10": 1.7, "rev-vdW-DF2": 2.0, "PBEsol": 2.0}, "in_plane_intensity_km_per_mol": {"PBEsol": 1.5}}, {"assignment": "umbrella of CH₃ on In", "at": "C130 C134", "modes": 2, "harmonic_per_cm": {"r²SCAN+rVV10": 1191, "rev-vdW-DF2": 1161, "PBEsol": 1147}, "harmonic_with_D_per_cm": 915, "normal_intensity_km_per_mol": {"r²SCAN+rVV10": 1.1, "rev-vdW-DF2": 0.5, "PBEsol": 0.5}, "in_plane_intensity_km_per_mol": {"PBEsol": 1.5}}, {"assignment": "bend of OH on In and Si", "at": "O104", "modes": 1, "harmonic_per_cm": {"r²SCAN+rVV10": 1080, "rev-vdW-DF2": 1071, "PBEsol": 1071}, "harmonic_with_D_per_cm": 815}, {"assignment": "bend of OH on Si", "at": "O105", "modes": 1, "harmonic_per_cm": {"r²SCAN+rVV10": 1069, "rev-vdW-DF2": 1080, "PBEsol": 1099}, "harmonic_with_D_per_cm": 802}, {"assignment": "Si–O stretch of O on In and Si", "at": "O98", "modes": 1, "harmonic_per_cm": {"r²SCAN+rVV10": 1015, "rev-vdW-DF2": 974, "PBEsol": 975}, "harmonic_with_D_per_cm": 1015, "bond_Å": {"r²SCAN+rVV10": 1.594, "rev-vdW-DF2": 1.608, "PBEsol": 1.609}, "force_constant_eV_per_Å2": 30.5}, {"assignment": "Si–O stretch of OH on Si", "at": "O105", "modes": 1, "harmonic_per_cm": {"r²SCAN+rVV10": 929, "rev-vdW-DF2": 896, "PBEsol": 905}, "harmonic_with_D_per_cm": 929, "bond_Å": {"r²SCAN+rVV10": 1.627, "rev-vdW-DF2": 1.641, "PBEsol": 1.638}, "force_constant_eV_per_Å2": 26.3}, {"assignment": "Si–O stretch of OH on In and Si", "at": "O104", "modes": 1, "harmonic_per_cm": {"r²SCAN+rVV10": 859, "rev-vdW-DF2": 831, "PBEsol": 843}, "harmonic_with_D_per_cm": 859, "bond_Å": {"r²SCAN+rVV10": 1.66, "rev-vdW-DF2": 1.672, "PBEsol": 1.667}, "force_constant_eV_per_Å2": 21.0}, {"assignment": "rock of CH₃ on In", "at": "C130 C134", "modes": 2, "harmonic_per_cm": {"r²SCAN+rVV10": 740, "rev-vdW-DF2": 731, "PBEsol": 725}, "range_per_cm": [735, 751], "by_field_per_cm": {"normal": 746, "in_plane": 736}, "harmonic_with_D_per_cm": 563}, {"assignment": "antisymmetric In–C stretch of CH₃ on In", "at": "C130 C134", "share_percent": 63, "mixed_with": "bend of OH on In and Si (31%)", "coupling_percent": 6, "modes": 1, "harmonic_per_cm": {"r²SCAN+rVV10": 542}, "bond_Å": {"r²SCAN+rVV10": 2.138, "rev-vdW-DF2": 2.149, "PBEsol": 2.129}, "force_constant_eV_per_Å2": 10.5}, {"assignment": "symmetric In–C stretch of CH₃ on In", "at": "C130 C134", "coupling_percent": 7, "modes": 1, "harmonic_per_cm": {"r²SCAN+rVV10": 485, "rev-vdW-DF2": 463, "PBEsol": 482}, "harmonic_with_D_per_cm": 441, "in_plane_intensity_km_per_mol": {"PBEsol": 0.1}, "bond_Å": {"r²SCAN+rVV10": 2.138, "rev-vdW-DF2": 2.149, "PBEsol": 2.129}, "force_constant_eV_per_Å2": 10.5}], "strongest_left_out_for_their_coupling": ["rock of CH₃ on In", "bend of OH on In and Si", "In–O stretch of O on In and Si", "torsion of OH on Si"]}, "difference_spectrum": {"about": "r²SCAN+rVV10's harmonic spectrum of the moving groups alone, after the step less before, for a field along the normal, with Gaussian lines 20 cm⁻¹ wide at half height. These are its largest peaks above 1140 cm⁻¹ that come from the bands given, each as the km/mol of one line of the same height. A band that only shifts makes a loss beside a gain, though one of the two can be too low or too weak to be listed. Gases aren't included. Nor are any groups that were held, whose intensities can change by as much or more, as an adsorbate screens or turns them.", "peaks": [{"per_cm": 3783, "mostly": "O–H stretch of OH on Si"}, {"per_cm": 3484, "mostly": "O–H stretch of hydrogen-bonded OH on Si"}, {"per_cm": 3128, "gain": 12, "mostly": "antisymmetric C–H stretch of CH₃ on In"}, {"per_cm": 3097, "loss": 16, "mostly": "antisymmetric C–H stretch of CH₃ on Si"}, {"per_cm": 3032, "gain": 3.6, "mostly": "symmetric C–H stretch of CH₃ on In"}, {"per_cm": 3009, "loss": 2.0, "mostly": "symmetric C–H stretch of CH₃ on Si"}, {"per_cm": 1465, "loss": 6.6, "mostly": "antisymmetric deformation of CH₃ on Si"}, {"per_cm": 1274, "mostly": "umbrella of CH₃ on Si"}, {"per_cm": 1191, "mostly": "umbrella of CH₃ on In"}], "held_groups": "By PBEsol's forces in fields of ±0.1 V/Å, and with each bond as a local mode, the held bonds' stretches' summed normal intensity goes from 32 to 27 km/mol for 5 O–H."}, "run_times": ["r²SCAN+rVV10 relaxation in VASP, after a rough warm-up in PBEsol, 2 runs (120 to 124 atoms): 1,143 to 6,926 s each on 32 vCPUs (AMD EPYC, Intel Xeon).", "r²SCAN+rVV10 force constants and dipole derivatives by finite differences in VASP, after a rough warm-up in PBEsol, 15 runs (120 to 124 atoms): 1,273 to 7,258 s each on 32 vCPUs (AMD EPYC, Intel Xeon).", "rev-vdW-DF2 relaxation in VASP, after a rough warm-up in PBEsol, 2 runs (120 to 124 atoms): 1,620 to 5,999 s each on 16 vCPUs (AMD EPYC).", "rev-vdW-DF2 force constants and dipole derivatives by finite differences in VASP, after a rough warm-up in PBEsol, 11 runs (120 to 124 atoms): 945 to 7,899 s each on 16 vCPUs (AMD EPYC, Intel Xeon).", "PBEsol relaxation in VASP, after a rough warm-up in PBEsol, 2 runs (120 to 124 atoms): 683 to 1,532 s each on 16 vCPUs (AMD EPYC).", "PBEsol force constants and dipole derivatives by finite differences in VASP, after a rough warm-up in PBEsol, 11 runs (120 to 124 atoms): 412 to 3,443 s each on 16 vCPUs (AMD EPYC, Intel Xeon).", "PBEsol Born charges by perturbation theory in VASP, after a rough warm-up in PBEsol, 2 runs (120 to 124 atoms): 3,126 to 3,607 s each on 16 vCPUs (AMD EPYC, Intel Xeon).", "PBEsol forces in two fields along the normal in VASP, after a rough warm-up in PBEsol, 2 runs (120 to 124 atoms): 406 to 519 s each on 16 vCPUs (AMD EPYC)."]}